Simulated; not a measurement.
{"formula": "CuNi2SbO6", "space_group": "R3", "property": "refractive index and optical absorption", "method": {"name": "r²SCAN+U by independent particles, moved to HSE06's gap, without excitons, local fields, phonons or spin–orbit coupling", "program": "dft", "known_error": "We have no test on magnets, and in our tests on 54 other crystals with direct gaps over 1.2 eV, it missed the refractive index measured below the gap by 3% on average."}, "notes": ["The onsets share the error of HSE06's gap. In our tests on 44 magnetic insulators of 3d metals, HSE06 missed the measured gap, mostly an edge of absorption, by 0.7 eV on average, and was usually too wide.", "The remaining notes are on the crystal's structure and ground state.", "r²SCAN binds monovalent Cu in oxides too weakly against divalent Cu and the metal, by about 0.1 eV for each Cu atom in our test against measurement. So it makes Cu₂O unstable against CuO and Cu, though the real one is stable.", "r²SCAN+U can choose the wrong magnetic order, or give one to a crystal that really has none."], "caution": "Some of these results are doubtful; see the notes after them.", "structure": {"cell": {"a": 5.094, "c": 13.727}, "sites": [["Cu", "3a", 0, 0, 0], ["Ni", "3a", 0, 0, 0.2012], ["Ni", "3a", 0, 0, 0.705], ["Sb", "3a", 0, 0, 0.5021], ["O", "9b", 0.0092, 0.7012, 0.5994], ["O", "9b", 0.0135, 0.311, 0.101]], "relaxed_in": "r²SCAN+U (U = 2.4 eV on Ni)", "starting_structure": "a calculated one from the Alexandria database"}, "values": {"refractive_index_at_long_wavelengths": 2.79, "electronic_permittivity": 7.78, "refractive_index_at_589_nm": 2.19, "refractive_index_at_589_nm_by_polarisation": {"across c": 2.21, "along c": 2.16}, "birefringence_at_long_wavelengths": 0.069, "birefringence_at_589_nm": 0.05, "abbe_number": null, "onset_of_direct_absorption_at_1_per_μm_eV": 1.64, "onset_above_band_gap_eV": 0.03, "onset_of_direct_absorption_at_10_per_μm_eV": 1.66, "direct_absorption_at_589_nm_per_μm": 61, "efficiency_of_an_ideal_solar_cell_0.5_μm_thick_by_direct_absorption_percent": 29.5}, "ground_state": {"method": "r²SCAN+U", "program": "dft", "energy_above_hull_meV_per_atom": 52, "magnetic_order": "antiferromagnetic"}, "notes_on_the_results": {"notes": ["Every transition is moved up by 0.93 eV, which makes the least direct gap 1.64 eV, as in HSE06. The band gap in HSE06 is 1.61 eV, and without phonons nothing is absorbed between the two.", "The transition across r²SCAN+U's least direct gap is weak: its Kane energy 2|p|²/m is 0.07 eV, as a mean over polarisations (0.09 across c and 0.02 along c). No transition at that point up to 3.0 eV higher has a mean Kane energy of 1 eV. But absorption is strong just above that gap, so the transition across the least direct gap doesn't describe the edge.", "Up to 9 eV, the mean ε₂, smoothed, has peaks of 14 at 2.0 eV, 6.0 at 2.6 eV, 3.3 at 3.7 eV and 3.5 at 5.9 eV.", "Light of 589 nm lies above the direct gap, so the index there is the real part of a complex one, which we haven't tested and which can change fast with the wavelength. The mean index doesn't rise from 656 nm to 486, where it is 3.54 and 2.48, so it has no Abbe number.", "Sunlight (AM1.5G) offers 25.1 mA/cm² above the band gap of 1.61 eV, of which a film 500 nm thick on a mirror, with no reflection at its front, absorbs 24.4. With only the radiative loss of a perfect absorber with that gap, a film's efficiency would be 29.5%. That is as uncertain as the absorption near the edge.", "The shift exceeds the gap that it corrects, so the strength of the absorption near the edge is uncertain. Where that absorption is strong, the index is uncertain too, even at long wavelengths. In a magnet one shift for all transitions is crude, and those within an ion's own shell, which colour many such crystals, are missing. If p, d or f levels of Sb form a band edge, spin–orbit coupling mixes them, which can brighten a weak or forbidden transition, though not one that parity forbids.", "The remaining notes are on the crystal's structure and ground state.", "The crystal's relaxation began in space group P1 with 10 atoms in the primitive cell, and ended within 0.03 Å of the higher symmetry of space group R3.", "The crystal has moments on Cu, which has no U, and in our tests on such compounds the gap in r²SCAN+U was typically a third of HSE06's."]}, "run_times": {"this_property": ["HSE06 single point with band energies (20 atoms, 32 k-points, bands at 4 k-points, spin-polarised): 87 s on 16 vCPUs (AMD EPYC).", "r²SCAN+U single point with independent-particle optics, 2 runs (20 atoms, 256 k-points, spin-polarised): 57 s (1 k-point for the optics, 45 empty bands) and 29 min (70 empty bands) on 16 vCPUs (AMD EPYC).", "Together these used 8.3 vCPU-hours."]}}